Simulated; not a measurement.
{"material": "amorphous Sm₀.₆Al₀.₄O₁.₅ on 4H-SiC", "family": "amorphous insulators on GaN and silicon carbide", "design": {"channel": "4H-SiC", "host": "Sm", "guest": "Al", "share": 0.4, "nitrogen": 0}, "what": "one periodic stack of amorphous Sm₀.₆Al₀.₄O₁.₅ and 4H-SiC(0001), with two interfaces", "formula": "Al16Sm24C120H24O72Si120", "method": "Quenched from the melt with the learned potential PET-MAD, and partly relaxed in r²SCAN (our DFT code) with the channel's inner planes held. The barriers use this stack's line-up, HSE06 edges for the channel, and dielectric-dependent PBE0 edges for the vibrating glass. The channel is two mirrored halves, whose backs are capped with hydrogen and face each other across a gap.", "check_against_measurements": {"summary": "Barriers for holes were compared with 18 photoemission values from three groups, mostly of simple oxides on GaN. A change of insulator within one group's values was 0.63 eV off, against 1.03 eV for predicting no change, but among the metal oxides alone it was hardly better than predicting no change. Barriers for electrons failed the same check (1.6 eV off, no better than no change), and oxynitrides, the interface's own dipole and the other properties are unchecked.", "properties": {"barrier for holes": {"bar": "missed, with an error in a change of 0.63 eV, where 0.5 was allowed and predicting no change gives 1.03", "least_change_taken_as_resolved": "0.65 eV"}}, "failed": {"barrier for electrons": "an error in a change of 1.63 eV, against a bar of 0.50 and 1.60 for predicting no change"}}, "known_limit": "Against 12 measured cases on GaN and SiC, ten of this method's conduction edges were within about 0.8 eV, as often high as low. MgO's was about 3 eV too low, and that of an oxide of Al and Ti 1.5 eV too high. So a change in the barrier for electrons between insulators was no better than predicting none. Where our DFT code holds a lanthanide's 4f shell in the core, it uses pslibrary's PAW files with an added f projector. That projector was set by agreement with VASP, so a repeat in VASP isn't wholly independent.", "caveats": ["The learned potential treated Sm as Y. DFT has Sm with its 4f shell in the core, so the edges leave out any 4f levels.", "By our own rule, a cell is partly crystallised if its cations' strongest Bragg peak is over half a perfect crystal's. Glassy ones have 0.15 to 0.4 of it, and some lie between.", "The hybrid's gaps of these glasses can miss those of real films by about 2 eV either way. Silica's is 9.9 eV against a measured 8.9 (Afanas'ev and Stesmans, 2000), and MgO's barriers on GaN are 2.3 eV for holes and 0.1 for electrons, against a measured 1.2 and 2.8 (Supardan and colleagues, 2019)."], "quench_ps": 14.1, "partly_crystallised": false, "strongest_bragg_peak_of_the_cations": 0.259, "barriers_ev": {"electrons": 0.463, "holes": 2.421}, "r2scan_gap_at_one_k_point_ev": 2.597, "largest_force_left_ev_angstrom": 0.055, "structure_from_learned_potential": {"lattice_angstrom": [[9.228, 5.328, 0.0], [-9.228, 5.328, 0.0], [0.0, 0.0, 44.774]], "sites_fractional": [["Si", 0.0075, 0.504, 0.6129], ["Si", 0.1608, 0.8366, 0.6121], ["Si", 0.9987, 0.0023, 0.6132], ["Si", 0.1684, 0.3329, 0.6111], ["Si", 0.3368, 0.6747, 0.6122], ["Si", 0.3369, 0.1675, 0.6132], ["Si", 0.4998, 0.5017, 0.612], ["Si", 0.6711, 0.84, 0.6131], ["Si", 0.5061, 0.0062, 0.6126], ["Si", 0.6691, 0.3356, 0.6121], ["Si", 0.8318, 0.6632, 0.6118], ["Si", 0.8419, 0.1779, 0.6102], ["C", 0.1689, 0.672, 0.5985], ["C", 0.3348, 0.001, 0.599], ["C", 0.1695, 0.1664, 0.5987], ["C", 0.335, 0.5042, 0.5989], ["C", 0.5044, 0.8383, 0.5986], ["C", 0.5014, 0.3359, 0.5982], ["C", 0.6668, 0.6692, 0.5989], ["C", 0.8349, 0.0052, 0.5982], ["C", 0.6703, 0.1714, 0.5976], ["C", 0.8378, 0.5002, 0.5985], ["C", 0.995, 0.834, 0.5978], ["C", 0.0077, 0.3408, 0.5966], ["Si", 0.1668, 0.6674, 0.5561], ["Si", 0.3335, 0.0001, 0.5563], ["Si", 0.1671, 0.1661, 0.5562], ["Si", 0.3336, 0.5008, 0.556], ["Si", 0.5009, 0.8344, 0.5561], ["Si", 0.5, 0.3336, 0.556], ["Si", 0.6666, 0.6673, 0.5561], ["Si", 0.8333, 0.0004, 0.556], ["Si", 0.667, 0.1674, 0.5557], ["Si", 0.8344, 0.4999, 0.5561], ["Si", 0.9988, 0.8334, 0.5559], ["Si", 0.0013, 0.335, 0.5552], ["C", 0.1667, 0.5, 0.5419], ["C", 0.3333, 0.8333, 0.5419], ["C", 0.1667, 1.0, 0.5419], ["C", 0.3333, 0.3333, 0.5419], ["C", 0.5, 0.6667, 0.5419], ["C", 0.5, 0.1667, 0.5419], ["C", 0.6667, 0.5, 0.5419], ["C", 0.8333, 0.8333, 0.5419], ["C", 0.6667, 1.0, 0.5419], ["C", 0.8333, 0.3333, 0.5419], ["C", 0.0, 0.6667, 0.5419], ["C", 0.0, 0.1667, 0.5419], ["Si", 0.1667, 0.5, 0.4996], ["Si", 0.3333, 0.8333, 0.4996], ["Si", 0.1667, 1.0, 0.4996], ["Si", 0.3333, 0.3333, 0.4996], ["Si", 0.5, 0.6667, 0.4996], ["Si", 0.5, 0.1667, 0.4996], ["Si", 0.6667, 0.5, 0.4996], ["Si", 0.8333, 0.8333, 0.4996], ["Si", 0.6667, 1.0, 0.4996], ["Si", 0.8333, 0.3333, 0.4996], ["Si", 0.0, 0.6667, 0.4996], ["Si", 0.0, 0.1667, 0.4996], ["C", 0.1667, 0.6667, 0.4855], ["C", 0.3333, 0.0, 0.4855], ["C", 0.1667, 0.1667, 0.4855], ["C", 0.3333, 0.5, 0.4855], ["C", 0.5, 0.8333, 0.4855], ["C", 0.5, 0.3333, 0.4855], ["C", 0.6667, 0.6667, 0.4855], ["C", 0.8333, 0.0, 0.4855], ["C", 0.6667, 0.1667, 0.4855], ["C", 0.8333, 0.5, 0.4855], ["C", 0.0, 0.8333, 0.4855], ["C", 0.0, 0.3333, 0.4855], ["Si", 0.1667, 0.6667, 0.4433], ["Si", 0.3333, 0.0, 0.4433], ["Si", 0.1667, 0.1667, 0.4433], ["Si", 0.3333, 0.5, 0.4433], ["Si", 0.5, 0.8333, 0.4433], ["Si", 0.5, 0.3333, 0.4433], ["Si", 0.6667, 0.6667, 0.4433], ["Si", 0.8333, 0.0, 0.4433], ["Si", 0.6667, 0.1667, 0.4433], ["Si", 0.8333, 0.5, 0.4433], ["Si", 0.0, 0.8333, 0.4433], ["Si", 0.0, 0.3333, 0.4433], ["C", 1.0, 0.5, 0.4294], ["C", 0.1667, 0.8333, 0.4294], ["C", 0.0, 0.0, 0.4294], ["C", 0.1667, 0.3333, 0.4294], ["C", 0.3333, 0.6667, 0.4294], ["C", 0.3333, 0.1667, 0.4294], ["C", 0.5, 0.5, 0.4294], ["C", 0.6667, 0.8333, 0.4294], ["C", 0.5, 1.0, 0.4294], ["C", 0.6667, 0.3333, 0.4294], ["C", 0.8333, 0.6667, 0.4294], ["C", 0.8333, 0.1667, 0.4294], ["Si", 1.0, 0.5, 0.3871], ["Si", 0.1667, 0.8333, 0.3871], ["Si", 0.0, 0.0, 0.3871], ["Si", 0.1667, 0.3333, 0.3871], ["Si", 0.3333, 0.6667, 0.3871], ["Si", 0.3333, 0.1667, 0.3871], ["Si", 0.5, 0.5, 0.3871], ["Si", 0.6667, 0.8333, 0.3871], ["Si", 0.5, 1.0, 0.3871], ["Si", 0.6667, 0.3333, 0.3871], ["Si", 0.8333, 0.6667, 0.3871], ["Si", 0.8333, 0.1667, 0.3871], ["C", 0.1667, 0.6667, 0.373], ["C", 0.3333, 0.0, 0.373], ["C", 0.1667, 0.1667, 0.373], ["C", 0.3333, 0.5, 0.373], ["C", 0.5, 0.8333, 0.373], ["C", 0.5, 0.3333, 0.373], ["C", 0.6667, 0.6667, 0.373], ["C", 0.8333, 0.0, 0.373], ["C", 0.6667, 0.1667, 0.373], ["C", 0.8333, 0.5, 0.373], ["C", 0.0, 0.8333, 0.373], ["C", 0.0, 0.3333, 0.373], ["H", 0.1667, 0.6667, 0.3491], ["H", 0.3333, 0.0, 0.3491], ["H", 0.1667, 0.1667, 0.3491], ["H", 0.3333, 0.5, 0.3491], ["H", 0.5, 0.8333, 0.3491], ["H", 0.5, 0.3333, 0.3491], ["H", 0.6667, 0.6667, 0.3491], ["H", 0.8333, 0.0, 0.3491], ["H", 0.6667, 0.1667, 0.3491], ["H", 0.8333, 0.5, 0.3491], ["H", 0.0, 0.8333, 0.3491], ["H", 0.0, 0.3333, 0.3491], ["Si", 0.9973, 0.5028, 0.9985], ["Si", 0.1625, 0.8332, 0.0013], ["Si", 0.9984, 0.0012, 0.9985], ["Si", 0.1681, 0.3371, 0.9969], ["Si", 0.3345, 0.6662, 0.0005], ["Si", 0.3305, 0.1649, 0.0007], ["Si", 0.5023, 0.5062, 0.9999], ["Si", 0.6634, 0.8358, 0.0006], ["Si", 0.4971, 0.9961, 0.9991], ["Si", 0.6632, 0.3362, 0.9993], ["Si", 0.83, 0.6689, 0.004], ["Si", 0.8324, 0.1671, 0.9966], ["C", 0.1649, 0.6659, 0.0132], ["C", 0.3319, 0.9983, 0.0139], ["C", 0.1647, 0.1692, 0.0129], ["C", 0.3322, 0.4995, 0.0136], ["C", 0.4975, 0.8336, 0.0149], ["C", 0.4978, 0.3352, 0.0138], ["C", 0.6646, 0.6703, 0.0154], ["C", 0.8324, 0.0028, 0.013], ["C", 0.665, 0.1669, 0.0118], ["C", 0.8321, 0.4998, 0.0143], ["C", 0.9994, 0.8365, 0.0151], ["C", 0.9991, 0.3355, 0.0113], ["Si", 0.1661, 0.666, 0.0561], ["Si", 0.3333, 0.9996, 0.0563], ["Si", 0.1661, 0.1676, 0.0556], ["Si", 0.3328, 0.4992, 0.0559], ["Si", 0.4996, 0.8335, 0.0565], ["Si", 0.4996, 0.3337, 0.0561], ["Si", 0.6658, 0.6673, 0.0569], ["Si", 0.8334, 0.0011, 0.0556], ["Si", 0.6666, 0.1664, 0.0552], ["Si", 0.8334, 0.4992, 0.0565], ["Si", 0.0003, 0.8348, 0.0568], ["Si", 0.9999, 0.3336, 0.0551], ["C", 0.1667, 0.5, 0.0702], ["C", 0.3333, 0.8333, 0.0702], ["C", 0.1667, 1.0, 0.0702], ["C", 0.3333, 0.3333, 0.0702], ["C", 0.5, 0.6667, 0.0702], ["C", 0.5, 0.1667, 0.0702], ["C", 0.6667, 0.5, 0.0702], ["C", 0.8333, 0.8333, 0.0702], ["C", 0.6667, 1.0, 0.0702], ["C", 0.8333, 0.3333, 0.0702], ["C", 0.0, 0.6667, 0.0702], ["C", 0.0, 0.1667, 0.0702], ["Si", 0.1667, 0.5, 0.1125], ["Si", 0.3333, 0.8333, 0.1125], ["Si", 0.1667, 1.0, 0.1125], ["Si", 0.3333, 0.3333, 0.1125], ["Si", 0.5, 0.6667, 0.1125], ["Si", 0.5, 0.1667, 0.1125], ["Si", 0.6667, 0.5, 0.1125], ["Si", 0.8333, 0.8333, 0.1125], ["Si", 0.6667, 1.0, 0.1125], ["Si", 0.8333, 0.3333, 0.1125], ["Si", 0.0, 0.6667, 0.1125], ["Si", 0.0, 0.1667, 0.1125], ["C", 0.1667, 0.6667, 0.1266], ["C", 0.3333, 0.0, 0.1266], ["C", 0.1667, 0.1667, 0.1266], ["C", 0.3333, 0.5, 0.1266], ["C", 0.5, 0.8333, 0.1266], ["C", 0.5, 0.3333, 0.1266], ["C", 0.6667, 0.6667, 0.1266], ["C", 0.8333, 0.0, 0.1266], ["C", 0.6667, 0.1667, 0.1266], ["C", 0.8333, 0.5, 0.1266], ["C", 0.0, 0.8333, 0.1266], ["C", 0.0, 0.3333, 0.1266], ["Si", 0.1667, 0.6667, 0.1687], ["Si", 0.3333, 0.0, 0.1687], ["Si", 0.1667, 0.1667, 0.1687], ["Si", 0.3333, 0.5, 0.1687], ["Si", 0.5, 0.8333, 0.1687], ["Si", 0.5, 0.3333, 0.1687], ["Si", 0.6667, 0.6667, 0.1687], ["Si", 0.8333, 0.0, 0.1687], ["Si", 0.6667, 0.1667, 0.1687], ["Si", 0.8333, 0.5, 0.1687], ["Si", 0.0, 0.8333, 0.1687], ["Si", 0.0, 0.3333, 0.1687], ["C", 1.0, 0.5, 0.1826], ["C", 0.1667, 0.8333, 0.1826], ["C", 0.0, 0.0, 0.1826], ["C", 0.1667, 0.3333, 0.1826], ["C", 0.3333, 0.6667, 0.1826], ["C", 0.3333, 0.1667, 0.1826], ["C", 0.5, 0.5, 0.1826], ["C", 0.6667, 0.8333, 0.1826], ["C", 0.5, 1.0, 0.1826], ["C", 0.6667, 0.3333, 0.1826], ["C", 0.8333, 0.6667, 0.1826], ["C", 0.8333, 0.1667, 0.1826], ["Si", 1.0, 0.5, 0.2249], ["Si", 0.1667, 0.8333, 0.2249], ["Si", 0.0, 0.0, 0.2249], ["Si", 0.1667, 0.3333, 0.2249], ["Si", 0.3333, 0.6667, 0.2249], ["Si", 0.3333, 0.1667, 0.2249], ["Si", 0.5, 0.5, 0.2249], ["Si", 0.6667, 0.8333, 0.2249], ["Si", 0.5, 1.0, 0.2249], ["Si", 0.6667, 0.3333, 0.2249], ["Si", 0.8333, 0.6667, 0.2249], ["Si", 0.8333, 0.1667, 0.2249], ["C", 0.1667, 0.6667, 0.239], ["C", 0.3333, 0.0, 0.239], ["C", 0.1667, 0.1667, 0.239], ["C", 0.3333, 0.5, 0.239], ["C", 0.5, 0.8333, 0.239], ["C", 0.5, 0.3333, 0.239], ["C", 0.6667, 0.6667, 0.239], ["C", 0.8333, 0.0, 0.239], ["C", 0.6667, 0.1667, 0.239], ["C", 0.8333, 0.5, 0.239], ["C", 0.0, 0.8333, 0.239], ["C", 0.0, 0.3333, 0.239], ["H", 0.1667, 0.6667, 0.2629], ["H", 0.3333, 0.0, 0.2629], ["H", 0.1667, 0.1667, 0.2629], ["H", 0.3333, 0.5, 0.2629], ["H", 0.5, 0.8333, 0.2629], ["H", 0.5, 0.3333, 0.2629], ["H", 0.6667, 0.6667, 0.2629], ["H", 0.8333, 0.0, 0.2629], ["H", 0.6667, 0.1667, 0.2629], ["H", 0.8333, 0.5, 0.2629], ["H", 0.0, 0.8333, 0.2629], ["H", 0.0, 0.3333, 0.2629], ["O", 0.6957, 0.7329, 0.7584], ["O", 0.152, 0.4746, 0.8225], ["Al", 0.323, 0.5458, 0.8428], ["Al", 0.4616, 0.9391, 0.7179], ["O", 0.4435, 0.5284, 0.7224], ["Al", 0.7212, 0.3288, 0.8005], ["O", 0.1707, 0.3472, 0.9598], ["Sm", 0.3503, 0.254, 0.8078], ["O", 0.8598, 0.0647, 0.7693], ["O", 0.3193, 0.7895, 0.9177], ["O", 0.892, 0.9668, 0.8946], ["Sm", 0.9551, 0.5628, 0.7487], ["O", 0.035, 0.7463, 0.7113], ["O", 0.8694, 0.2109, 0.6458], ["O", 0.5241, 0.3244, 0.6947], ["O", 0.8381, 0.1735, 0.9595], ["O", 0.1624, 0.3242, 0.6478], ["O", 0.5977, 0.8817, 0.7144], ["O", 0.7133, 0.7083, 0.853], ["Sm", 0.3093, 0.8063, 0.8668], ["O", 0.6858, 0.6419, 0.6939], ["O", 0.9936, 0.5241, 0.9597], ["O", 0.3442, 0.666, 0.9638], ["O", 0.4516, 0.2297, 0.8567], ["O", 0.2202, 0.9671, 0.8841], ["Al", 0.0387, 0.3587, 0.6693], ["O", 0.2474, 0.2222, 0.9069], ["Al", 0.6322, 0.5934, 0.7318], ["Al", 0.2698, 0.1479, 0.8737], ["Sm", 0.969, 0.4482, 0.8579], ["O", 0.9962, 0.0012, 0.9623], ["O", 0.0648, 0.6691, 0.8646], ["O", 0.8115, 0.6362, 0.6484], ["Al", 0.2899, 0.5576, 0.7322], ["O", 0.3497, 0.598, 0.773], ["O", 0.1902, 0.1515, 0.7181], ["O", 0.7126, 0.1757, 0.8157], ["Sm", 0.1863, 0.7186, 0.6791], ["Sm", 0.1996, 0.9613, 0.736], ["O", 0.6021, 0.5041, 0.9047], ["O", 0.029, 0.5049, 0.6504], ["Sm", 0.0293, 0.2046, 0.7365], ["Sm", 0.6385, 0.4775, 0.8593], ["O", 0.6726, 0.8464, 0.6503], ["Al", 0.4832, 0.8178, 0.9422], ["Al", 0.9794, 0.6822, 0.9484], ["O", 0.2599, 0.5591, 0.8777], ["O", 0.5444, 0.0001, 0.8703], ["Al", 0.6495, 0.4841, 0.6688], ["Sm", 0.194, 0.5331, 0.9255], ["Al", 0.5636, 0.1693, 0.876], ["Sm", 0.0199, 0.1506, 0.9277], ["Sm", 0.6133, 0.7126, 0.8079], ["Sm", 0.3661, 0.8126, 0.7853], ["Sm", 0.6025, 0.269, 0.7398], ["Sm", 0.4996, 0.6864, 0.681], ["Al", 0.1354, 0.8699, 0.8032], ["O", 0.7293, 0.5058, 0.7383], ["Sm", 0.7528, 0.0591, 0.6813], ["O", 0.1215, 0.7563, 0.7725], ["Al", 0.4856, 0.1424, 0.6733], ["O", 0.3525, 0.1712, 0.6501], ["O", 0.4848, 0.9712, 0.9621], ["O", 0.1805, 0.0338, 0.7831], ["O", 0.3282, 0.7337, 0.7191], ["O", 0.5167, 0.1735, 0.9142], ["O", 0.3295, 0.1509, 0.9645], ["O", 0.5658, 0.7825, 0.9109], ["O", 0.5179, 0.5225, 0.9636], ["O", 0.1428, 0.8225, 0.9641], ["O", 0.5494, 0.2991, 0.7871], ["Al", 0.1839, 0.4476, 0.7856], ["O", 0.209, 0.465, 0.6957], ["O", 0.527, 0.0289, 0.6489], ["O", 0.2881, 0.8903, 0.8213], ["O", 0.3442, 0.6893, 0.6489], ["O", 0.8042, 0.4711, 0.8259], ["O", 0.6614, 0.348, 0.9629], ["O", 0.1316, 0.8297, 0.6478], ["O", 0.4381, 0.7329, 0.8315], ["O", 0.4388, 0.4785, 0.8292], ["O", 0.989, 0.3515, 0.9066], ["O", 0.1679, 0.277, 0.7829], ["Sm", 0.9773, 0.8182, 0.8721], ["O", 0.6034, 0.1241, 0.7033], ["Sm", 0.9147, 0.8261, 0.681], ["Sm", 0.6855, 0.8993, 0.8718], ["O", 0.6439, 0.8311, 0.9643], ["O", 0.1046, 0.4583, 0.7508], ["O", 0.8319, 0.6714, 0.9677], ["O", 0.8057, 0.3412, 0.7653], ["O", 0.6589, 0.3384, 0.6489], ["Sm", 0.7038, 0.7019, 0.9314], ["Al", 0.7268, 0.9038, 0.7447], ["Al", 0.7262, 0.0449, 0.7972], ["O", 0.4179, 1.0, 0.7516], ["O", 0.8675, 0.9671, 0.7151], ["O", 0.9174, 0.6993, 0.9142], ["O", 0.7725, 0.9525, 0.8236], ["O", 0.9874, 0.8522, 0.8224], ["O", 0.1742, 0.1583, 0.8429], ["Sm", 0.3115, 0.9832, 0.9318], ["O", 0.4998, 0.4985, 0.6501], ["Sm", 0.3103, 0.3121, 0.6843], ["O", 0.337, 0.9686, 0.6947], ["Sm", 0.7771, 0.3008, 0.9289], ["Sm", 0.4566, 0.3369, 0.9343], ["Sm", 0.0065, 0.0569, 0.8095], ["O", 0.7383, 0.3282, 0.879], ["O", 0.596, 0.8978, 0.7764], ["O", 0.9331, 0.2586, 0.7002], ["O", 0.9864, 0.9977, 0.6492]]}, "structure_after_r2scan": {"lattice_angstrom": [[9.228, 5.328, 0.0], [-9.228, 5.328, 0.0], [0.0, 0.0, 44.774]], "sites_fractional": [["Si", 0.0058, 0.5014, 0.6118], ["Si", 0.1599, 0.834, 0.6122], ["Si", 0.9995, 0.003, 0.6129], ["Si", 0.1684, 0.332, 0.6103], ["Si", 0.3367, 0.6723, 0.6111], ["Si", 0.3371, 0.1644, 0.6126], ["Si", 0.4999, 0.4983, 0.6111], ["Si", 0.6714, 0.8361, 0.6121], ["Si", 0.5059, 0.0031, 0.612], ["Si", 0.6689, 0.3322, 0.6114], ["Si", 0.8304, 0.6597, 0.611], ["Si", 0.8417, 0.1765, 0.6093], ["C", 0.1683, 0.6703, 0.5982], ["C", 0.3341, 0.9978, 0.5988], ["C", 0.1704, 0.1657, 0.5984], ["C", 0.3352, 0.5021, 0.5983], ["C", 0.5048, 0.8363, 0.598], ["C", 0.5014, 0.333, 0.5978], ["C", 0.6664, 0.6662, 0.598], ["C", 0.835, 0.0037, 0.5978], ["C", 0.6697, 0.1687, 0.5971], ["C", 0.8369, 0.4977, 0.5978], ["C", 0.9946, 0.8328, 0.598], ["C", 0.0076, 0.339, 0.5959], ["Si", 0.1667, 0.6673, 0.5559], ["Si", 0.3333, 0.9993, 0.5562], ["Si", 0.1673, 0.1659, 0.556], ["Si", 0.3337, 0.5004, 0.5558], ["Si", 0.5011, 0.8342, 0.5559], ["Si", 0.4999, 0.333, 0.5557], ["Si", 0.6665, 0.6668, 0.5558], ["Si", 0.8333, 0.0002, 0.5558], ["Si", 0.6669, 0.167, 0.5554], ["Si", 0.8343, 0.4993, 0.5557], ["Si", 0.9987, 0.8333, 0.556], ["Si", 0.0015, 0.3348, 0.5548], ["C", 0.1667, 0.5, 0.5419], ["C", 0.3333, 0.8333, 0.5419], ["C", 0.1667, 1.0, 0.5419], ["C", 0.3333, 0.3333, 0.5419], ["C", 0.5, 0.6667, 0.5419], ["C", 0.5, 0.1667, 0.5419], ["C", 0.6667, 0.5, 0.5419], ["C", 0.8333, 0.8333, 0.5419], ["C", 0.6667, 1.0, 0.5419], ["C", 0.8333, 0.3333, 0.5419], ["C", 0.0, 0.6667, 0.5419], ["C", 0.0, 0.1667, 0.5419], ["Si", 0.1667, 0.5, 0.4996], ["Si", 0.3333, 0.8333, 0.4996], ["Si", 0.1667, 1.0, 0.4996], ["Si", 0.3333, 0.3333, 0.4996], ["Si", 0.5, 0.6667, 0.4996], ["Si", 0.5, 0.1667, 0.4996], ["Si", 0.6667, 0.5, 0.4996], ["Si", 0.8333, 0.8333, 0.4996], ["Si", 0.6667, 1.0, 0.4996], ["Si", 0.8333, 0.3333, 0.4996], ["Si", 0.0, 0.6667, 0.4996], ["Si", 0.0, 0.1667, 0.4996], ["C", 0.1667, 0.6667, 0.4855], ["C", 0.3333, 0.0, 0.4855], ["C", 0.1667, 0.1667, 0.4855], ["C", 0.3333, 0.5, 0.4855], ["C", 0.5, 0.8333, 0.4855], ["C", 0.5, 0.3333, 0.4855], ["C", 0.6667, 0.6667, 0.4855], ["C", 0.8333, 0.0, 0.4855], ["C", 0.6667, 0.1667, 0.4855], ["C", 0.8333, 0.5, 0.4855], ["C", 0.0, 0.8333, 0.4855], ["C", 0.0, 0.3333, 0.4855], ["Si", 0.1667, 0.6667, 0.4433], ["Si", 0.3333, 0.0, 0.4433], ["Si", 0.1667, 0.1667, 0.4433], ["Si", 0.3333, 0.5, 0.4433], ["Si", 0.5, 0.8333, 0.4433], ["Si", 0.5, 0.3333, 0.4433], ["Si", 0.6667, 0.6667, 0.4433], ["Si", 0.8333, 0.0, 0.4433], ["Si", 0.6667, 0.1667, 0.4433], ["Si", 0.8333, 0.5, 0.4433], ["Si", 0.0, 0.8333, 0.4433], ["Si", 0.0, 0.3333, 0.4433], ["C", 1.0, 0.5, 0.4294], ["C", 0.1667, 0.8333, 0.4294], ["C", 0.0, 0.0, 0.4294], ["C", 0.1667, 0.3333, 0.4294], ["C", 0.3333, 0.6667, 0.4294], ["C", 0.3333, 0.1667, 0.4294], ["C", 0.5, 0.5, 0.4294], ["C", 0.6667, 0.8333, 0.4294], ["C", 0.5, 1.0, 0.4294], ["C", 0.6667, 0.3333, 0.4294], ["C", 0.8333, 0.6667, 0.4294], ["C", 0.8333, 0.1667, 0.4294], ["Si", 1.0, 0.5, 0.3871], ["Si", 0.1667, 0.8333, 0.3871], ["Si", 0.0, 0.0, 0.3871], ["Si", 0.1667, 0.3333, 0.3871], ["Si", 0.3333, 0.6667, 0.3871], ["Si", 0.3333, 0.1667, 0.3871], ["Si", 0.5, 0.5, 0.3871], ["Si", 0.6667, 0.8333, 0.3871], ["Si", 0.5, 1.0, 0.3871], ["Si", 0.6667, 0.3333, 0.3871], ["Si", 0.8333, 0.6667, 0.3871], ["Si", 0.8333, 0.1667, 0.3871], ["C", 0.1667, 0.6667, 0.373], ["C", 0.3333, 0.0, 0.373], ["C", 0.1667, 0.1667, 0.373], ["C", 0.3333, 0.5, 0.373], ["C", 0.5, 0.8333, 0.373], ["C", 0.5, 0.3333, 0.373], ["C", 0.6667, 0.6667, 0.373], ["C", 0.8333, 0.0, 0.373], ["C", 0.6667, 0.1667, 0.373], ["C", 0.8333, 0.5, 0.373], ["C", 0.0, 0.8333, 0.373], ["C", 0.0, 0.3333, 0.373], ["H", 0.1667, 0.6667, 0.3491], ["H", 0.3333, 0.0, 0.3491], ["H", 0.1667, 0.1667, 0.3491], ["H", 0.3333, 0.5, 0.3491], ["H", 0.5, 0.8333, 0.3491], ["H", 0.5, 0.3333, 0.3491], ["H", 0.6667, 0.6667, 0.3491], ["H", 0.8333, 0.0, 0.3491], ["H", 0.6667, 0.1667, 0.3491], ["H", 0.8333, 0.5, 0.3491], ["H", 0.0, 0.8333, 0.3491], ["H", 0.0, 0.3333, 0.3491], ["Si", 0.9967, 0.4984, 0.9999], ["Si", 0.1615, 0.8295, 0.0028], ["Si", 0.9963, 0.9957, 0.9996], ["Si", 0.1676, 0.3331, 0.9979], ["Si", 0.3331, 0.6634, 0.0017], ["Si", 0.3295, 0.1624, 0.0015], ["Si", 0.5012, 0.5047, 0.0003], ["Si", 0.6625, 0.8338, 0.0009], ["Si", 0.4955, 0.9932, 0.9996], ["Si", 0.6614, 0.3336, 0.0002], ["Si", 0.8295, 0.6654, 0.0044], ["Si", 0.831, 0.1642, 0.9975], ["C", 0.1641, 0.6627, 0.0143], ["C", 0.3311, 0.996, 0.0145], ["C", 0.1631, 0.1652, 0.0135], ["C", 0.3312, 0.4968, 0.0143], ["C", 0.4969, 0.8314, 0.0154], ["C", 0.4964, 0.3334, 0.0143], ["C", 0.6648, 0.6687, 0.0154], ["C", 0.8313, 0.0001, 0.0134], ["C", 0.6636, 0.1644, 0.0122], ["C", 0.8312, 0.4968, 0.015], ["C", 0.9979, 0.8328, 0.0159], ["C", 0.9986, 0.332, 0.012], ["Si", 0.166, 0.6654, 0.0565], ["Si", 0.3333, 0.9991, 0.0565], ["Si", 0.1657, 0.1668, 0.0558], ["Si", 0.3327, 0.4986, 0.0562], ["Si", 0.4996, 0.8333, 0.0567], ["Si", 0.4992, 0.3336, 0.0562], ["Si", 0.6659, 0.6672, 0.0569], ["Si", 0.8331, 0.0004, 0.0557], ["Si", 0.6662, 0.1658, 0.0554], ["Si", 0.8332, 0.4987, 0.0567], ["Si", 0.9999, 0.8341, 0.0571], ["Si", 0.9998, 0.333, 0.0553], ["C", 0.1667, 0.5, 0.0702], ["C", 0.3333, 0.8333, 0.0702], ["C", 0.1667, 1.0, 0.0702], ["C", 0.3333, 0.3333, 0.0702], ["C", 0.5, 0.6667, 0.0702], ["C", 0.5, 0.1667, 0.0702], ["C", 0.6667, 0.5, 0.0702], ["C", 0.8333, 0.8333, 0.0702], ["C", 0.6667, 1.0, 0.0702], ["C", 0.8333, 0.3333, 0.0702], ["C", 0.0, 0.6667, 0.0702], ["C", 0.0, 0.1667, 0.0702], ["Si", 0.1667, 0.5, 0.1125], ["Si", 0.3333, 0.8333, 0.1125], ["Si", 0.1667, 1.0, 0.1125], ["Si", 0.3333, 0.3333, 0.1125], ["Si", 0.5, 0.6667, 0.1125], ["Si", 0.5, 0.1667, 0.1125], ["Si", 0.6667, 0.5, 0.1125], ["Si", 0.8333, 0.8333, 0.1125], ["Si", 0.6667, 1.0, 0.1125], ["Si", 0.8333, 0.3333, 0.1125], ["Si", 0.0, 0.6667, 0.1125], ["Si", 0.0, 0.1667, 0.1125], ["C", 0.1667, 0.6667, 0.1266], ["C", 0.3333, 0.0, 0.1266], ["C", 0.1667, 0.1667, 0.1266], ["C", 0.3333, 0.5, 0.1266], ["C", 0.5, 0.8333, 0.1266], ["C", 0.5, 0.3333, 0.1266], ["C", 0.6667, 0.6667, 0.1266], ["C", 0.8333, 0.0, 0.1266], ["C", 0.6667, 0.1667, 0.1266], ["C", 0.8333, 0.5, 0.1266], ["C", 0.0, 0.8333, 0.1266], ["C", 0.0, 0.3333, 0.1266], ["Si", 0.1667, 0.6667, 0.1687], ["Si", 0.3333, 0.0, 0.1687], ["Si", 0.1667, 0.1667, 0.1687], ["Si", 0.3333, 0.5, 0.1687], ["Si", 0.5, 0.8333, 0.1687], ["Si", 0.5, 0.3333, 0.1687], ["Si", 0.6667, 0.6667, 0.1687], ["Si", 0.8333, 0.0, 0.1687], ["Si", 0.6667, 0.1667, 0.1687], ["Si", 0.8333, 0.5, 0.1687], ["Si", 0.0, 0.8333, 0.1687], ["Si", 0.0, 0.3333, 0.1687], ["C", 1.0, 0.5, 0.1826], ["C", 0.1667, 0.8333, 0.1826], ["C", 0.0, 0.0, 0.1826], ["C", 0.1667, 0.3333, 0.1826], ["C", 0.3333, 0.6667, 0.1826], ["C", 0.3333, 0.1667, 0.1826], ["C", 0.5, 0.5, 0.1826], ["C", 0.6667, 0.8333, 0.1826], ["C", 0.5, 1.0, 0.1826], ["C", 0.6667, 0.3333, 0.1826], ["C", 0.8333, 0.6667, 0.1826], ["C", 0.8333, 0.1667, 0.1826], ["Si", 1.0, 0.5, 0.2249], ["Si", 0.1667, 0.8333, 0.2249], ["Si", 0.0, 0.0, 0.2249], ["Si", 0.1667, 0.3333, 0.2249], ["Si", 0.3333, 0.6667, 0.2249], ["Si", 0.3333, 0.1667, 0.2249], ["Si", 0.5, 0.5, 0.2249], ["Si", 0.6667, 0.8333, 0.2249], ["Si", 0.5, 1.0, 0.2249], ["Si", 0.6667, 0.3333, 0.2249], ["Si", 0.8333, 0.6667, 0.2249], ["Si", 0.8333, 0.1667, 0.2249], ["C", 0.1667, 0.6667, 0.239], ["C", 0.3333, 0.0, 0.239], ["C", 0.1667, 0.1667, 0.239], ["C", 0.3333, 0.5, 0.239], ["C", 0.5, 0.8333, 0.239], ["C", 0.5, 0.3333, 0.239], ["C", 0.6667, 0.6667, 0.239], ["C", 0.8333, 0.0, 0.239], ["C", 0.6667, 0.1667, 0.239], ["C", 0.8333, 0.5, 0.239], ["C", 0.0, 0.8333, 0.239], ["C", 0.0, 0.3333, 0.239], ["H", 0.1667, 0.6667, 0.2629], ["H", 0.3333, 0.0, 0.2629], ["H", 0.1667, 0.1667, 0.2629], ["H", 0.3333, 0.5, 0.2629], ["H", 0.5, 0.8333, 0.2629], ["H", 0.5, 0.3333, 0.2629], ["H", 0.6667, 0.6667, 0.2629], ["H", 0.8333, 0.0, 0.2629], ["H", 0.6667, 0.1667, 0.2629], ["H", 0.8333, 0.5, 0.2629], ["H", 0.0, 0.8333, 0.2629], ["H", 0.0, 0.3333, 0.2629], ["O", 0.6929, 0.7292, 0.7555], ["O", 0.1669, 0.4691, 0.8214], ["Al", 0.3312, 0.5316, 0.8427], ["Al", 0.4573, 0.9296, 0.7181], ["O", 0.4376, 0.5128, 0.7216], ["Al", 0.7433, 0.3138, 0.8006], ["O", 0.1724, 0.3394, 0.9608], ["Sm", 0.3503, 0.2227, 0.8093], ["O", 0.8589, 0.0474, 0.7682], ["O", 0.313, 0.7782, 0.9189], ["O", 0.8722, 0.9329, 0.8976], ["Sm", 0.9469, 0.5441, 0.7488], ["O", 0.0211, 0.7243, 0.7112], ["O", 0.871, 0.2133, 0.6447], ["O", 0.5241, 0.3142, 0.694], ["O", 0.8366, 0.1692, 0.9605], ["O", 0.1618, 0.3265, 0.647], ["O", 0.5895, 0.87, 0.7138], ["O", 0.7127, 0.6937, 0.8528], ["Sm", 0.3021, 0.7851, 0.8672], ["O", 0.6859, 0.6219, 0.6943], ["O", 0.9931, 0.5139, 0.9612], ["O", 0.3423, 0.6621, 0.9654], ["O", 0.4426, 0.2123, 0.8587], ["O", 0.2147, 0.9495, 0.8831], ["Al", 0.0341, 0.3559, 0.6674], ["O", 0.2411, 0.1982, 0.9083], ["Al", 0.6267, 0.5801, 0.7316], ["Al", 0.2629, 0.1296, 0.8748], ["Sm", 0.9692, 0.414, 0.8557], ["O", 0.9903, 0.9853, 0.9634], ["O", 0.0551, 0.6404, 0.8648], ["O", 0.8066, 0.6278, 0.6473], ["Al", 0.2919, 0.5519, 0.7324], ["O", 0.3664, 0.5855, 0.7728], ["O", 0.1851, 0.1389, 0.718], ["O", 0.794, 0.1961, 0.8173], ["Sm", 0.1823, 0.7029, 0.6793], ["Sm", 0.1876, 0.9418, 0.7355], ["O", 0.6265, 0.4997, 0.9046], ["O", 0.0238, 0.5005, 0.6491], ["Sm", 0.0265, 0.2005, 0.7366], ["Sm", 0.6435, 0.46, 0.8572], ["O", 0.6775, 0.8369, 0.6493], ["Al", 0.4786, 0.8109, 0.9436], ["Al", 0.9825, 0.6717, 0.9503], ["O", 0.2646, 0.5376, 0.8776], ["O", 0.5373, 0.9897, 0.8677], ["Al", 0.6475, 0.4732, 0.6678], ["Sm", 0.1958, 0.5224, 0.9262], ["Al", 0.5571, 0.154, 0.877], ["Sm", 0.0112, 0.1373, 0.9282], ["Sm", 0.6176, 0.6943, 0.8057], ["Sm", 0.3606, 0.7962, 0.7849], ["Sm", 0.5885, 0.246, 0.7416], ["Sm", 0.4975, 0.6754, 0.6799], ["Al", 0.1224, 0.8479, 0.8027], ["O", 0.7095, 0.489, 0.7453], ["Sm", 0.7519, 0.0527, 0.6796], ["O", 0.1145, 0.7393, 0.7724], ["Al", 0.4841, 0.1339, 0.6728], ["O", 0.3522, 0.1632, 0.6494], ["O", 0.481, 0.9657, 0.9628], ["O", 0.1733, 0.0144, 0.7834], ["O", 0.3217, 0.7297, 0.7234], ["O", 0.5195, 0.1628, 0.9149], ["O", 0.3284, 0.1491, 0.9656], ["O", 0.5486, 0.765, 0.9117], ["O", 0.5164, 0.524, 0.9641], ["O", 0.1411, 0.8128, 0.9661], ["O", 0.5589, 0.2543, 0.7933], ["Al", 0.2014, 0.4363, 0.7856], ["O", 0.2106, 0.4755, 0.6947], ["O", 0.5273, 0.0228, 0.6483], ["O", 0.2757, 0.8754, 0.8215], ["O", 0.3446, 0.6853, 0.6476], ["O", 0.8198, 0.4682, 0.8222], ["O", 0.6568, 0.345, 0.964], ["O", 0.1278, 0.825, 0.6479], ["O", 0.444, 0.7198, 0.8321], ["O", 0.4408, 0.4603, 0.8284], ["O", 0.9856, 0.3322, 0.9058], ["O", 0.1748, 0.2631, 0.7827], ["Sm", 0.9701, 0.7964, 0.8709], ["O", 0.5987, 0.1123, 0.7031], ["Sm", 0.9153, 0.8209, 0.6793], ["Sm", 0.6699, 0.8773, 0.8706], ["O", 0.6437, 0.8318, 0.9646], ["O", 0.1154, 0.451, 0.7522], ["O", 0.8343, 0.6636, 0.9683], ["O", 0.8013, 0.308, 0.7631], ["O", 0.6592, 0.3308, 0.6482], ["Sm", 0.7206, 0.7132, 0.9308], ["Al", 0.7223, 0.8985, 0.7433], ["Al", 0.734, 0.0401, 0.7965], ["O", 0.4117, 0.9921, 0.7514], ["O", 0.8613, 0.9618, 0.7136], ["O", 0.9356, 0.6922, 0.9155], ["O", 0.7604, 0.9304, 0.8219], ["O", 0.9695, 0.8278, 0.8196], ["O", 0.1652, 0.1393, 0.845], ["Sm", 0.2986, 0.9756, 0.9323], ["O", 0.5009, 0.4912, 0.649], ["Sm", 0.3047, 0.3022, 0.6836], ["O", 0.3357, 0.9578, 0.6939], ["Sm", 0.7745, 0.2994, 0.9291], ["Sm", 0.4579, 0.338, 0.9345], ["Sm", 0.0017, 0.0472, 0.8095], ["O", 0.7336, 0.3072, 0.8765], ["O", 0.5971, 0.9063, 0.7745], ["O", 0.9349, 0.2647, 0.6992], ["O", 0.9912, 0.0071, 0.6489]]}, "definitions": "The barrier for holes is the channel's valence edge less the insulator's, and that for electrons is the insulator's conduction edge less the channel's. By our own rule, the glass's valence edge passes over one filled level for every 20 anions, which in oxides usually puts it 0.2 to 0.7 eV under the highest, and with nitrogen can put it further. Its conduction edge passes over up to as many empty levels that are spread over fewer than ten atoms.", "run_times": ["r²SCAN and HSE06 on the channel's crystal in our DFT code (8 atoms): 8 s on 16 vCPUs (Intel Xeon).", "melt, quench and vibrations of the glass with PET-MAD, 6 runs (105 atoms): 971 to 1,984 s each on 4 vCPUs (AMD EPYC, Intel Xeon).", "r²SCAN relaxation of the glass in our DFT code, 6 runs (105 atoms): 151 to 386 s each on 16 vCPUs (Intel Xeon).", "levels of the glass in our DFT code, once with HSE06 and twice with dielectric-dependent PBE0, 6 runs (105 atoms): 282 to 460 s each on 16 vCPUs (Intel Xeon).", "melt and quench of the insulator on the channel with PET-MAD, 10 runs (280 atoms): 544 to 1,414 s each on 16 vCPUs (AMD EPYC, Intel Xeon).", "r²SCAN relaxation of the stack in our DFT code, 10 runs (376 atoms): 192 to 633 s each on 16 vCPUs (Intel Xeon)."]}